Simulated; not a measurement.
{"property": "adsorption energy", "adsorbate": "SiH3(NMe2)", "adsorbate_name": "(dimethylamino)silane", "adsorbate_formula": "C2H9NSi", "surface": "a free monolayer of MoSe₂", "series": ["Adsorption of SiH3(NMe2) on layered materials, changing the material"], "definition": "The energy of the slab with one adsorbate, less those of the relaxed clean slab and the free adsorbate, so that a negative one means binding. It has no zero-point, thermal or spin–orbit term.", "method": "Plane-wave PAW DFT, with a dipole correction and Gaussian smearing of 0.01 eV, extrapolated to none. r²SCAN+rVV10 relaxed the slabs at a cutoff of 570 eV with a shifted 2×2 mesh. rev-vdW-DF2, RPBE-D3, HSE06-D3 and ωB97M-V are self-consistent single points on those structures, at 510 eV (570 for ωB97M-V). D3 is the dftd3 library's, with zero damping for RPBE and Becke–Johnson damping for HSE06. The free adsorbate is in a box, at Γ, relaxed from a conformer that the learned potential OrbMol chose. The DFT code's cutoffs are the middle of a smooth edge, and its single points have its search for lower electronic states. The slab's runs have no spin, and that with the adsorbate was tested for a magnetic state.", "slab": "The sheet has the bulk crystal's lattice, and one atom is held so that it can't drift. Its cell has 32 Se and 16 Mo, and one adsorbate on one side, which is 0.66 per nm².", "search": "The learned potential PET-MAD with D3 and another learned potential proposed poses from 240 starts and 48 further moves. DFT took a few steps in 10 trials, and went on to relax 3. The search was for the whole molecule, and didn't look for its reactions, whose products may lie much lower. Starts were put in contact, so a barrier may lie between the gas and a structure here.", "known_errors": "Against 9 measured energies of hydrocarbons, N₂ and CO on graphite or graphene, r²SCAN+rVV10 passed our check. It missed them by 0.01 eV on average (3% of their mean), and changes between like cases by 0.02 eV (7%). The other methods' errors in the energies were 6% in rev-vdW-DF2 and 6% in RPBE-D3. None of those adsorbates had Si, so this case counts as unchecked. In 76 adsorptions of molecules on silicon and, less often, its oxide and nitride, mostly weak ones, the mean differences from our values corrected to CCSD(T) were 8% (0.05 eV) for r²SCAN+rVV10, 10% for rev-vdW-DF2, 12% for ωB97M-V, 15% for RPBE-D3 and 17% for HSE06-D3. In 70 random cases, two searches that were at least as thorough as this one differed by over 0.05 eV in five (by up to 1.2 eV, or about 50%), and in a sixth only one of them found a minimum with the molecule whole. So a lower structure is missed in a few per cent or more. In 25 cases, 1.3 to 2 times the area moved the energy by 0.02 eV on average (1%), and 0.19 at most. In 27 cases on nine crystalline faces, a slab half as thick again moved it by 0.01 eV on average (1%) and 0.08 at most, but on rutile TiO₂(110) the thickness moved it by up to 0.3 eV (12%).", "adsorption_energy_eV": {"r²SCAN+rVV10": -0.45, "rev-vdW-DF2": -0.42, "RPBE-D3": -0.51, "HSE06-D3": -0.65, "ωB97M-V": -0.55}, "agreement": "The 5 functionals agree on the sign. They span 0.23 eV, or 51% of r²SCAN+rVV10's value.", "in_r²SCAN+rVV10": {"geometry": {"about": "A bond here is a distance within 0.4 Å of the sum of two covalent radii, or 0.3 Å with H.", "binding": "No atom of it is within bonding distance of the surface, and it has no ordinary hydrogen bond.", "pair_that_comes_nearest_to_a_bond_ang": {"adsorbate H to surface Se": 3.01}, "height_of_its_lowest_N_over_the_outermost_Se_ang": 3.09, "largest_move_in_the_slab_but_for_H_ang": {"Mo": 0.01}, "shortest_distance_to_its_periodic_images_ang": 8.57}, "parts_of_the_energy_eV": {"straining_the_slab": 0.0, "straining_the_adsorbate": 0.01, "joining_the_two_in_those_shapes": -0.46}, "rVV10's_term_within_the_whole_eV": -0.31, "bader_charges_e": {"net_on_the_adsorbate's_atoms": 0.0}, "dipole_of_the_free_adsorbate_debye": 1.03, "shift_of_the_vacuum_level_on_adsorption_eV": -0.14, "structure": {"about": "In Å, from the slab's nearest atom, with z along the outward normal.", "cell_ang": [[13.222, 0.0, 0.0], [-6.611, 11.45, 0.0], [0.0, 0.0, 24.0]], "adsorbate": ["Si -3.20 -1.82 3.51", "H -3.12 -3.19 2.95", "H -4.34 -1.07 2.93", "H -3.44 -1.94 4.98", "C -1.68 0.44 3.35", "N -1.75 -0.99 3.10", "C -0.48 -1.66 3.36", "H -0.90 0.90 2.73", "H -1.46 0.68 4.40", "H -2.63 0.91 3.09", "H 0.31 -1.22 2.74", "H -0.17 -1.57 4.41", "H -0.55 -2.72 3.10"], "nearest_atoms_of_the_slab": ["Se 0.00 0.00 0.00", "Se -3.30 0.00 0.01", "Se -1.65 -2.86 0.01", "Se -1.65 2.86 0.01", "Se 1.65 -2.86 0.01", "Se -4.96 -2.86 0.01", "Se -6.61 0.00 0.01", "Se -3.30 -5.72 0.01", "Se 1.65 2.86 0.01", "Se 3.30 0.00 0.01"]}}, "orbital_levels_from_the_vacuum_eV": {"about": "A thin slab's edges differ from a thick crystal's, and may be those of either face. An empty level within 1.2 eV of the vacuum is left out.", "r²SCAN+rVV10": {"clean_slab_over_the_whole_zone": {"highest_filled": -5.58, "lowest_empty": -4.02}, "free_adsorbate": {"highest_filled": -5.36}, "with_the_adsorbate_on_the_mesh": {"highest_filled": -5.47, "lowest_empty": -3.83, "shares_of_those_on_the_adsorbate": [0.13, 0.0]}}, "HSE06": {"clean_slab_over_the_whole_zone": {"highest_filled": -5.73, "lowest_empty": -3.82}, "free_adsorbate": {"highest_filled": -6.06}, "with_the_adsorbate_on_the_mesh": {"highest_filled": -5.65, "lowest_empty": -3.64, "shares_of_those_on_the_adsorbate": [0.01, 0.0]}}}, "runs_below": "They are those on the slab with its adsorbate, and any that ran out of memory. The references' had like inputs, and are left out with their warnings. The first steps were stopped after six on purpose, which the DFT code can call a failure.", "run_times": ["relaxations with a learned potential, and not DFT (61 atoms): 27 s on one shared H100.", "search for poses with the learned potential PET-MAD-S 1.6.0 and D3 (61 atoms): 831 s on 16 vCPUs (AMD EPYC).", "r²SCAN+rVV10 first steps from several poses in the DFT code, 3 runs (61 atoms): 371 to 1,188 s each on 8 vCPUs (AMD EPYC, Intel Xeon).", "r²SCAN+rVV10 relaxation (61 atoms): 925 s on 8 vCPUs (Intel Xeon).", "r²SCAN+rVV10 single point, 2 runs (61 atoms): 704 to 1,214 s each on 16 vCPUs (Intel Xeon).", "rev-vdW-DF2 and RPBE single points (61 atoms): 78 s on 8 vCPUs (AMD EPYC).", "run in the DFT code that needed more memory, 2 runs: 798 to 995 s each on 8 vCPUs (AMD EPYC, Intel Xeon).", "HSE06 single point (61 atoms): 903 s on 16 vCPUs (Intel Xeon).", "ωB97M-V single point (61 atoms): 5,778 s on 16 vCPUs (Intel Xeon)."]}